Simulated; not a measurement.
{"title": "Diffusion of Mg through TiAl₃, by Al vacancies", "series": ["Guests in TiAl₃, on the Al site", "Mg in intermetallic compounds, on a host atom's site"], "method": "Plane-wave PAW DFT in our DFT code, in a neutral periodic cell of the ideal crystal, of fixed size, at 0 K, with no zero-point energy or spin–orbit coupling. The learned potential PET-MAD-S 1.6 proposed starting structures, and gives none of the values. r²SCAN relaxed them with quicker settings: a 2×2×2 k-mesh, a smearing of 0.2 eV, coarser grids, larger cores for a host's late metals, and plane waves that fade out around 390 eV. r²SCAN's energies are single points at those structures, on a 6×6×5 mesh (interpolated from a coarser one) with that cutoff at 390 eV and a search for lower electronic and magnetic states, and are extrapolated from a smearing of 0.1 eV to none. PBEsol, RPBE and optB86b-vdW gave single points on the coarse mesh, with spin only where r²SCAN has moments and with those structures stretched to each one's own lattice, and take r²SCAN's correction for the mesh.", "search": "The potential found 20 forms and tried 60 paths between them. r²SCAN then made 16 relaxations, screened the saddles that could matter by single points, and made 7 climbing-image elastic bands, from bent starts. No saddle's vibrations were calculated. The search allows one vacancy, within 5.2 Å of the guest, and at most one host atom on a wrong site, so it leaves out clusters of vacancies. This is diffusion through the perfect lattice, while in a real film grain boundaries are often much faster.", "definitions": "The migration barrier is the highest saddle of the lowest path found on which the guest can travel without end, over the defect's lowest form. The pair has to travel as a whole, so the vacancy must also get round the guest, or leave it and come back. A binding energy is positive where the two attract. The activation energies are the highest saddle over the lone guest on its site, with and without the cost of making the vacancy, and hold at low temperature while few guests are paired. But where a vacancy costs less than the binding energy, most guests on these sites are paired in equilibrium, so the one with equilibrium vacancies counts from the pair, and equals the migration barrier. Clusters aren't allowed for. A guest that prefers another sort of site has to pay that difference too. A removed host atom goes to a reservoir at either of two limits. Each is where the host meets that pure element (hexagonal close-packed Ti; face-centred cubic Al) or, if that comes first, where the other element's vacancies cost nothing. Each method has its own limits, which are named as in r²SCAN. These are outer bounds, which ignore antisites, the host's other compounds and any that the guest would form. A relaxation volume is by how much the defect would swell the crystal at a fixed shape (which the bulk modulus also assumes), and directions are on the conventional cell's three axes.", "known_errors": "Against measurements, the main method's activation energies with equilibrium vacancies, taken at a pure element's chemical potential or midway between the two and not at these records' narrower limits, were 51% off on average (2.25 eV, and at worst 101% too high, for Mo in MoSi₂) for 10 cases in TiC, ZrC, NbC, NiAl, MoSi₂, TiSi₂, CoSi₂ and TiN, and 9 were too high. That misses our mark for the values. The other functionals erred alike. The cell's size and the search's limits explain a part. The rest, which wasn't tested, is probably that real samples are off stoichiometry, and diffuse by clusters of defects or along boundaries. So diffusion in a real film may be many decades faster. The barrier wasn't checked apart from the other terms. In tests, a final mesh 1.6 times as dense moved 9 barriers by 0.01 eV on average (0.4% of their size, and 0.03 eV at most), and 21 vacancies' formation energies by 0.03 eV on average (1.4% of their size, and 0.13 eV at most). Cells of twice the size moved 14 barriers by 0.09 eV on average (3.0% of their size, and 0.39 eV at most), and 12 vacancies' formation energies by 0.07 eV on average (2.3% of their size, and 0.29 eV at most). VASP in our DFT code's place moved 7 barriers by 0.01 eV on average (0.3% of their size, and 0.02 eV at most), and 4 vacancies' formation energies by 0.01 eV on average (0.3% of their size, and 0.02 eV at most). The search can miss a lower path or form. Of 53 routes that a test searched again, twice as hard and with other potentials, 4 ended with a saddle or a resting form over 0.1 eV lower, and 2 with one that much higher, by up to 23% of the barrier. Binding energies are less sure in proportion. The denser mesh moved 7 of them by 0.03 eV on average (9% of their size, and 0.06 eV at most), and the larger cells moved 10 by 0.04 eV (10%, and 0.14 eV at most).", "doubts": ["Some of these results are doubtful; see the notes after them."], "host": {"name": "TiAl₃", "structure": "TiAl₃ type", "space_group": "I4/mmm (139)", "r²SCAN lattice constants, Å": [3.825, 3.825, 8.56], "r²SCAN bulk modulus, GPa": 115, "supercell": "108 sites, at least 11.48 Å from their images", "formation energy, eV per atom": {"r²SCAN": -0.44, "PBEsol": -0.4, "RPBE": -0.39, "optB86b-vdW": -0.4}, "r²SCAN mean Bader charges, e": {"Ti": 0.9, "Al": -0.3}, "r²SCAN chemical potentials, in eV from the pure elements'": {"Ti-rich": {"Ti": 0.0, "Al": -0.58}, "Al-rich": {"Ti": -1.74, "Al": 0.0}}}, "values": {"migration barrier, eV": {"r²SCAN": 1.4, "PBEsol": 1.2, "RPBE": 1.18, "optB86b-vdW": 1.17}, "vacancy's formation energy, eV": {"against pure Al": {"r²SCAN": 2.55, "PBEsol": 2.56, "RPBE": 2.28, "optB86b-vdW": 2.44}, "Ti-rich": {"r²SCAN": 1.97, "PBEsol": 2.02, "RPBE": 1.76, "optB86b-vdW": 1.9}, "Al-rich": {"r²SCAN": 2.55, "PBEsol": 2.56, "RPBE": 2.28, "optB86b-vdW": 2.44}}, "activation energy with equilibrium vacancies, eV": {"Ti-rich": {"r²SCAN": 2.94, "PBEsol": 2.78, "RPBE": 2.57, "optB86b-vdW": 2.62}, "Al-rich": {"r²SCAN": 3.52, "PBEsol": 3.32, "RPBE": 3.09, "optB86b-vdW": 3.16}}, "binding energy of the lowest pair, eV": {"r²SCAN": 0.42, "PBEsol": 0.44, "RPBE": 0.37, "optB86b-vdW": 0.45}, "activation energy at a fixed concentration of vacancies, eV": {"r²SCAN": 0.98, "PBEsol": 0.76, "RPBE": 0.81, "optB86b-vdW": 0.72}, "the path's highest hop that moves the guest": {"in which": "the guest moves 2.37 Å", "its top over the lowest pair, eV": {"r²SCAN": 1.07, "PBEsol": 0.92, "RPBE": 0.91, "optB86b-vdW": 0.92}}, "directions": "That barrier is for travel within the (0 0 1) plane or any equivalent. A vacancy that goes further than 5.2 Å from the guest wasn't tried, and might open more directions at that barrier.", "migration barrier in all three dimensions (an upper bound), eV": {"r²SCAN": 1.88, "PBEsol": 1.71, "RPBE": 1.61, "optB86b-vdW": 1.64}, "agreement": "r²SCAN, PBEsol, RPBE and optB86b-vdW put the migration barrier from 1.17 to 1.40 eV, a spread of 16% of r²SCAN's value."}, "rates": {"about": "Each is log₁₀ of a rate in s⁻¹, as ν exp(−E/kT) with that functional's energy. ν is 4.3 THz, the frequency in a sine-shaped well of the limiting hop's r²SCAN height, length and mass. That leaves out the entropy and the number of equivalent hops, which can add two or more decades, and an error of 0.1 eV is 0.75 decades at 400 °C.", "one pair's passages over the highest saddle": {"100 °C": {"r²SCAN": -6.3, "PBEsol": -3.6, "RPBE": -3.2, "optB86b-vdW": -3.1}, "400 °C": {"r²SCAN": 2.2, "PBEsol": 3.6, "RPBE": 3.8, "optB86b-vdW": 3.9}, "800 °C": {"r²SCAN": 6.1, "PBEsol": 7.0, "RPBE": 7.1, "optB86b-vdW": 7.1}}}, "the lowest form, in r²SCAN": {"form": "The guest is on a site of Al, 0.3 Å from its centre. Empty or shared site: Ti (2.4 Å from the guest). An atom of Ti (3.5 Å from the guest) stands on a site of Al.", "guest's nearest atoms' distances, Å": {"Al": [2.79, 2.79, 2.83, 2.83, 3.01, 3.01, 3.03, 3.03, 3.47], "Ti": [2.81, 2.81, 3.01, 3.48]}, "guest's Bader charge, e": 1.51, "guest's Bader volume, Å³": 6.2, "guest's moment, μB": 0.0, "relaxation volume, Å³": 2.7, "atoms around the guest (x y z from it, Å)": "Al -1.71 -0.26 2.19; Al -1.70 -0.26 -2.19; Ti -1.72 -2.22 0.00; Ti 2.19 1.76 0.00; Al 0.28 1.74 -2.21; Al 0.28 1.74 2.21; Al 2.12 -0.21 -2.12; Al 2.12 -0.21 2.12; Ti 2.12 -2.14 0.00; Al 0.22 -2.15 2.12; Al 0.22 -2.15 -2.12; Al 0.10 3.46 0.00; Ti -3.48 -0.09 0.00"}, "the highest saddle, in r²SCAN": {"on a hop in which": "an atom of Al moves 2.6 Å", "that atom's nearest atoms' distances, Å": {"Ti": [2.63, 2.65], "Al": [2.63, 2.67, 2.86, 2.95, 3.02], "Mg": [2.89]}, "guest's nearest atoms' distances, Å": {"Al": [2.72, 2.74, 2.83, 2.83, 2.89, 2.91, 2.92, 2.93], "Ti": [2.88, 2.91, 2.96, 2.97]}, "guest's Bader charge, e": 1.51, "guest's Bader volume, Å³": 5.8, "guest's moment, μB": 0.0, "relaxation volume, Å³": 4.3, "atoms around the guest (x y z from it, Å)": "Al -1.93 -1.92 0.01; Al 2.02 1.85 -0.01; Al 0.08 1.82 2.16; Al 2.00 -2.00 0.00; Ti 0.09 1.85 -2.20; Al -2.71 0.99 0.01; Ti -1.84 -0.11 2.25; Al 0.09 -2.00 2.12; Al 1.99 -0.08 -2.14; Al -1.84 -0.08 -2.28; Ti 2.02 -0.08 2.16; Ti 0.07 -2.01 -2.18"}, "path": {"about": "Energies here are r²SCAN's with the quicker settings, over form A, which is the lowest with the final ones. These hops can be repeated without end, and each round advances the guest by 1.91 Å along [1 0 0] on average.", "forms": {"A": {"energy, eV": 0.0, "form": "The guest is on a site of Al, 0.3 Å from its centre. Empty or shared site: Ti (2.4 Å from the guest). An atom of Ti (3.5 Å from the guest) stands on a site of Al."}, "B": {"energy, eV": 0.71, "form": "The guest is on a site of Al, 0.17 Å from its centre. Empty site: Al (2.5 Å from the guest)."}, "C": {"energy, eV": 0.91, "form": "The guest is on a site of Al, 0.01 Å from its centre. Empty site: Al (3.8 Å from the guest)."}}, "hops": [{"from": "B", "to": "C", "in which": "an atom of Al moves 2.6 Å", "top, eV": 1.4}, {"from": "C", "to": "B", "in which": "an atom of Al moves 2.6 Å", "top, eV": 1.4}, {"from": "B", "to": "B", "in which": "the guest moves 2.37 Å", "top, eV": 1.07}]}, "notes_on_the_results": {"doubts": ["A host atom's hop limits the path, and atoms can take wrong sites well under its top. Cycles with two host atoms on wrong sites weren't tried, so the barrier is an upper bound.", "The host's atoms are arranged otherwise in the lowest pair than round the lone vacancy. The other methods take r²SCAN's choice for each, which may itself make their binding energies differ."]}, "run_times": ["r²SCAN relaxation of the perfect supercell, in our DFT code (108 atoms): 36 s on 16 vCPUs (AMD EPYC).", "r²SCAN single points at the full cutoff, on the fine mesh with a search for lower electronic states, and on the coarse mesh, in our DFT code, 8 runs (107 to 108 atoms): 503 to 1,667 s each on 16 vCPUs (AMD EPYC, Intel Xeon).", "single points in PBEsol, RPBE, optB86b-vdW, in our DFT code, 4 runs (107 to 108 atoms): 55 to 1,139 s each on 8 vCPUs (AMD EPYC, Intel Xeon).", "relaxations of a reference crystal or molecule in each functional, in our DFT code, 8 runs (1 to 4 atoms): 5 to 43 s each on 8 vCPUs (AMD EPYC, Intel Xeon).", "a search for forms and paths with the learned potential PET-MAD-S 1.6, which only proposes structures (107 atoms): 439 s on 8 vCPUs (Intel Xeon).", "a stretch of the search for the lowest path, which is many r²SCAN relaxations and elastic bands, in our DFT code, 2 runs (107 atoms): 1,186 to 2,758 s each on 16 vCPUs (Intel Xeon).", "a search for single sites' forms with the learned potential PET-MAD-S 1.6, which only proposes structures, 2 runs (107 to 108 atoms): 68 to 367 s each on 4 vCPUs (AMD EPYC, Intel Xeon).", "r²SCAN relaxations of one site, in our DFT code, 2 runs (107 to 108 atoms): 56 to 139 s each on 8 vCPUs (AMD EPYC)."]}